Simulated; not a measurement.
{"formula": "Y4Au5In", "space_group": "P4/mmm", "property": "plasma frequency and Fermi velocity", "method": {"name": "r²SCAN", "program": "The DFT code and BoltzTraP2 26.3.1", "known_error": "In our tests on 28 metals, its plasma frequencies missed the measured ones by 13% in the median and were mostly too high, most of all in the magnets Fe and FeSn, at 1.7 and 2.6 times the measured."}, "notes": ["BoltzTraP2 interpolated the bands from 255 irreducible k-points. The sums over the Fermi surface are at 300 K, without spin–orbit coupling. The plasma frequency is Drude's, unscreened. All electrons are taken to have one mean free path λ, which isn't calculated. Correlations that make electrons heavier are left out."], "structure": {"cell": {"a": 3.589, "c": 17.496}, "sites": [["Y", "2g", 0, 0, 0.1026], ["Y", "2g", 0, 0, 0.3083], ["Au", "1c", 0.5, 0.5, 0], ["Au", "2h", 0.5, 0.5, 0.2039], ["Au", "2h", 0.5, 0.5, 0.4008], ["In", "1b", 0, 0, 0.5]], "relaxed_in": "r²SCAN", "starting_structure": "a calculated one from the Alexandria database"}, "values": {"plasma_frequency_eV": 4.55, "rms_fermi_velocity_1e5_m_per_s": 5.74, "resistivity_times_mean_free_path_1e-16_ohm_m2": 14.7, "lowest_plasma_frequency_eV": 3.81, "highest_plasma_frequency_eV": 4.88, "resistivity_times_mean_free_path_along_best_axis_1e-16_ohm_m2": 12.7, "resistivity_times_mean_free_path_along_worst_axis_1e-16_ohm_m2": 21.4}, "ground_state": {"method": "r²SCAN", "program": "dft", "energy_above_hull_meV_per_atom": 110, "magnetic_order": "none"}, "notes_on_the_results": {"notes": ["The plasma frequency is 4.88 eV in the ab plane and 3.81 along c, with a root mean square of 4.55. On their own k-mesh, these sums have 0.54 states per eV and atom at the Fermi level.", "The resistivity times λ is 12.7 × 10⁻¹⁶ Ω m² in the ab plane and 21.4 along c, with a harmonic mean of 14.7."]}, "run_times": {"this_property": ["r²SCAN single point with band energies (10 atoms, 256 k-points, bands at 45 k-points): 21 s on 4 vCPUs (Intel Xeon).", "r²SCAN single point with band energies, 4 runs (10 atoms, 256 k-points): from 11 s (bands at 108 k-points) to 28 s (bands at 320 k-points) on 16 vCPUs (Intel Xeon), summing to 78 s.", "BoltzTraP2, band interpolation and Boltzmann transport, 3 runs (10 atoms): from 7 s (9 bands, 45 irreducible k-points) to 8 s (10 bands, 255 irreducible k-points) on 4 vCPUs (Intel Xeon), summing to 22 s.", "Together these used 24 vCPU-minutes."]}}